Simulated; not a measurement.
{"formula": "YAl3", "space_group": "Pm-3m", "property": "Seebeck coefficient against doping and temperature", "of": {"carriers": "electrons"}, "method": {"name": "Boltzmann equation at a constant relaxation time, on HSE06's bands with spin–orbit coupling, as our own script fitted them to its levels and r²SCAN's", "program": "The DFT code and BoltzTraP2 26.3.1", "known_error": "In our tests on five undoped semimetals at 300 K, it had the wrong sign in two, and missed the measured coefficients by 8 to 79 μV/K, while it gave another, Fe₂VAl, a false gap of about 1 eV. In later tests with the DFT code on ScAs and WSi₂, whose bands overlap by over 1 eV, it had the right signs, and missed their small coefficients by up to 7 μV/K. Our only test on a doped crystal whose bands overlap by over 0.1 eV in r²SCAN was Cu₃SbSe₄, which is really a semiconductor, and there it missed measured coefficients by up to 370 μV/K."}, "notes": ["Each mass is that of one parabolic band with as many electrons and the same conductivity or Seebeck coefficient. Those are of the electrons alone, and count the undoped crystal's own among them. The Seebeck mass is null where no such band was found.", "While one sign of carrier conducts, the coefficient depends on how the relaxation time changes with energy, and not on its length. The second set of values has scattering in proportion to the density of states, which in doped crystals missed measurements by more, nearly always falling short, and sometimes had the wrong sign. Among undoped semimetals it had the measured sign in CoSi, NbP, NbAs, TaAs and ScAs, but on r²SCAN's bands not in Fe₂VAl.", "Doping only moves the Fermi level in the static crystal's bands, which is crude at 10²¹ per cm³. Phonon drag and polarons are left out, and whether the crystal can be so doped or so heated isn't calculated."], "caution": "Some of these results are doubtful; see the notes after them.", "structure": {"cell": {"a": 4.244}, "sites": [["Y", "1a", 0, 0, 0], ["Al", "3c", 0, 0.5, 0.5]], "relaxed_in": "r²SCAN", "starting_structure": "a calculated one from the Materials Project"}, "values": {"net_doping_per_cm3": [1e+18, 1e+19, 1e+20, 1e+21], "seebeck_coefficient_microvolt_per_K": {"300 K": [1, 1, 1, 1], "600 K": [1, 1, 1, 1], "900 K": [0, 0, 0, 0]}, "seebeck_coefficient_with_scattering_by_density_of_states_microvolt_per_K": {"300 K": [1, 1, 2, 5], "600 K": [2, 2, 2, 5], "900 K": [2, 2, 2, 5]}, "conductivity_over_relaxation_time_1e18_per_ohm_m_s": {"300 K": [770, 770, 770, 770], "600 K": [770, 770, 770, 770], "900 K": [770, 770, 770, 770]}, "undoped_seebeck_coefficient_microvolt_per_K": {"300 K": 1, "600 K": 1, "900 K": 0}, "undoped_seebeck_coefficient_with_scattering_by_density_of_states_microvolt_per_K": {"300 K": 1, "600 K": 2, "900 K": 2}, "undoped_conductivity_over_relaxation_time_1e18_per_ohm_m_s": {"300 K": 770, "600 K": 770, "900 K": 770}, "undoped_carriers_of_each_sign_per_cm3": {"300 K": 5.5e+21, "600 K": 5.5e+21, "900 K": 5.5e+21}, "fermi_level_above_the_conduction_band_bottom_eV": {"300 K": [2.75, 2.75, 2.76, 2.83], "600 K": [2.75, 2.75, 2.76, 2.83], "900 K": [2.75, 2.75, 2.76, 2.82]}, "conductivity_mass_in_electron_masses": {"300 K": [0.42, 0.42, 0.42, 0.42], "600 K": [0.42, 0.42, 0.42, 0.42], "900 K": [0.42, 0.42, 0.42, 0.42]}, "seebeck_mass_in_electron_masses": {"300 K": [null, null, null, null], "600 K": [0.4, 0.4, 0.41, 0.55], "900 K": [0.48, 0.48, 0.49, 0.63]}, "highest_power_factor_over_relaxation_time_1e10_W_per_m_K2_s": {"900 K": 0.013}, "doping_at_that_power_factor_per_cm3": {"900 K": 1e+21}, "seebeck_coefficient_at_that_power_factor_microvolt_per_K": {"900 K": 0}, "overlap_of_these_bands_eV": 3.58}, "ground_state": {"method": "r²SCAN", "program": "dft", "energy_above_hull_meV_per_atom": 29, "magnetic_order": "none"}, "notes_on_the_results": {"notes": ["The bands are r²SCAN's, corrected by a fit to HSE06's own levels at 98 k-points. Near the edges the fit misses a point that is left out of it by about 20 meV, on average.", "The bands have an overlap of 3.58 eV, against an overlap of 3.28 eV in r²SCAN with spin–orbit coupling. A narrow gap or an overlap can change much with the method, and these results with it.", "Within 0.3 eV of their bottom, the conduction bands have minima at R (one valley). Valleys with a barrier of under 15 meV between them count as one.", "BoltzTraP2 interpolated the bands from 657 k-points that symmetry leaves distinct, and misses further points in and around the overlap by about 10 meV.", "If the real crystal has a gap, even HSE06 may leave it too narrow or closed, since the structure was relaxed without one, which can move the bonds that set it.", "The undoped crystal's own electrons and holes change the coefficient by 10 μV/K or more up to 10²¹ per cm³ at 300 K, up to 10²¹ at 600 K and up to 10²¹ at 900 K, and the second set's often at heavier doping and lower temperature too. Those values, of which some even have their sign reversed, hang on the overlap, and on giving electrons and holes the same relaxation time.", "The undoped values hang on the overlap, and the coefficient above all on the assumption that electrons and holes have the same relaxation time.", "The highest power factor is sought among the dopings of 10¹⁷ to 10²¹ per cm³ that give the coefficient the carriers' own sign, and leave the Fermi level within 0.5 eV of the overlap. At 900 K it is still rising at one of those limits. At 300 and 600 K there is no such doping. At 900 K its coefficient is under 100 μV/K in size, so the carriers' own conduction of heat would leave a poor thermoelectric.", "The remaining notes are on the crystal's structure and ground state.", "The crystal lies 29 meV per atom above another structure of this formula, one from the Materials Project in space group P6_3/mmc."]}, "run_times": {"this_property": ["r²SCAN+SOC single point with band energies, 5 runs (4 atoms, 686 k-points): from 6 s (bands at 4 k-points) to 10 s (bands at 48 k-points) on 4 vCPUs (AMD EPYC), summing to 45 s.", "r²SCAN+SOC single point with band energies, 3 runs (4 atoms, 686 k-points): from 6 s (bands at 158 k-points) to 8 s (bands at 264 k-points) on 16 vCPUs (AMD EPYC), summing to 22 s.", "Gaussian-process model of a hybrid's correction to the bands, 5 runs: 1 to 2 s each on 4 vCPUs (AMD EPYC), summing to 9 s.", "HSE06+SOC single point with band energies, 4 runs (4 atoms, 5×5×5 k-mesh, light settings): from 15 s (bands at 20 k-points) to 20 s (bands at 28 k-points) on 16 vCPUs (AMD EPYC), summing to 70 s.", "BoltzTraP2, band interpolation and Boltzmann transport (4 atoms, 8 bands, 657 irreducible k-points): 29 s on 4 vCPUs (AMD EPYC).", "BoltzTraP2, band interpolation and search for valleys (4 atoms, 8 bands, 657 irreducible k-points): 24 s on 4 vCPUs (AMD EPYC).", "Together these used 32 vCPU-minutes."]}}